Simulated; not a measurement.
{"formula": "KSn2VF8", "space_group": "P-1", "property": "orbital make-up of the electronic states", "method": {"name": "r²SCAN+U+rVV10 (U = 1 eV on V), with Löwdin's projections of the states", "program": "our DFT code", "known_error": "In our tests on eleven compounds of Cr to Ni, VASP's U, which acts on other orbitals than our DFT code's, gave the d states 1 to 9 points more of the valence edge, in one made the lowest empty state another band's, and moved the d states' centre up by up to 0.4 eV and the anion's p down by up to 0.6 in the five where those were compared, while another choice of orbitals often changes a share by 10 to 60% of itself."}, "notes": ["Our DFT code projects the states on free atoms' orbitals, made orthogonal by Löwdin's method, and our own script averages over energy, so counts and shares are approximate.", "A shell's centre is the mean energy of the middle 80% of its filled states, over all its element's atoms, and its marks are the means around their 10% and 90% points. Its count includes its share of the bonds, so a formally empty shell has one too.", "What a shell has below the lowest energy that is counted, as in the 2s bands of N, O and F, is left out, so its count can be short.", "Energies are from the valence-band top, and states are counted down to −12 eV, or −17 for K 3p and Sn 5s. A shell may have gaps between its marks, so its centre is a mean and needn't be a level. Weight in a distant band can pull a mark far out, and the centre too.", "The U lowers the filled states of the shell that it acts on and raises the empty ones, so these figures depend on its size.", "The shares of the highest filled and the lowest empty state are means over any states that are degenerate with them. Those within 0.3 eV can differ, since a flatter band nearby can outweigh that state.", "The rest of the states lies in shells that aren't named, such as most elements' outer s, or in no orbital, as between the atoms. Most metals' empty p shells aren't projected on, so their neighbours' counts and shares take in part of that weight.", "These states are calculated without spin–orbit coupling, which would split Sn 5p.", "The remaining notes are on the crystal's structure and ground state.", "In our tests on five chlorides and bromides, the gap in r²SCAN with a U was up to 1.5 eV too narrow. We have tested no fluoride, whose gap may be several eV too narrow.", "r²SCAN+U+rVV10 can choose the wrong magnetic order, or give one to a crystal that really has none."], "caution": "The crystal's structure or ground state is in some doubt; see the notes after the results.", "structure": {"cell": {"a": 5.296, "b": 5.056, "c": 7.036, "alpha": 95.89, "beta": 97.25, "gamma": 90.75}, "sites": [["K", "1a", 0, 0, 0], ["Sn", "2i", 0.5044, 0.5011, 0.2624], ["V", "1b", 0, 0, 0.5], ["F", "2i", 0.028, 0.289, 0.3528], ["F", "2i", 0.2604, 0.1563, 0.7227], ["F", "2i", 0.2591, 0.832, 0.3618], ["F", "2i", 0.2841, 0.5895, 0.0065]], "relaxed_in": "r²SCAN+U+rVV10 (U = 1 eV on V)", "starting_structure": "a calculated one from the Alexandria database"}, "values": {"filled_shells": {"K 3p": {"electrons_per_atom": 6.0, "centre_eV": -12.49, "lower_mark_eV": -12.6, "upper_mark_eV": -12.4}, "Sn 5s": {"electrons_per_atom": 1.7, "centre_eV": -4.16, "lower_mark_eV": -8.4, "upper_mark_eV": -0.9}, "Sn 5p": {"electrons_per_atom": 0.9, "centre_eV": -4.53, "lower_mark_eV": -6.5, "upper_mark_eV": -1.2}, "V 3d": {"electrons_per_atom": 2.9, "centre_eV": -2.3, "lower_mark_eV": -6.0, "upper_mark_eV": 0.0}, "F 2p": {"electrons_per_atom": 5.6, "centre_eV": -4.83, "lower_mark_eV": -6.5, "upper_mark_eV": -3.5}}, "shares_within_0.3_eV_of_the_valence_band_top_percent": {"V 3d": 80, "F 2p": 18, "Sn 5p": 1, "the rest": 1}, "shares_within_0.3_eV_of_the_conduction_band_bottom_percent": {"V 3d": 85, "F 2p": 12, "Sn 5p": 2, "the rest": 2}, "shares_of_the_highest_filled_state_percent": {"V 3d": 75, "F 2p": 22, "Sn 5s": 1, "Sn 5p": 1, "the rest": 1}, "shares_of_the_lowest_empty_state_percent": {"V 3d": 84, "F 2p": 10, "Sn 5p": 4, "the rest": 2}, "other_spins_edge_below_the_valence_band_top_eV": 0.49, "other_spins_edge_above_the_conduction_band_bottom_eV": 0.95, "top_and_bottom_have_opposite_spins": false}, "ground_state": {"method": "r²SCAN+U+rVV10", "program": "our DFT code", "energy_above_hull_meV_per_atom": 34, "magnetic_order": "ferromagnetic", "kind_of_order_is_decided_in_this_method": false}, "notes_on_the_results": {"notes": ["The highest energy at which K 3p holds most of the states is −12.40 eV, and the next band begins 3.80 eV above that.", "The remaining notes are on the crystal's structure and ground state.", "The crystal's relaxation moved far from the starting structure.", "The crystal's strongest bonds, judged by their lengths, formed layers before its relaxation, and now form a three-dimensional network.", "The magnetic order is undecided, since the lowest states are too close to rank with confidence.", "The electrons with a U may settle in several states, and this is the lowest that a search found in this cell."]}, "run_times": {"this_property": ["Our DFT code, r²SCAN+U+rVV10 single point with density of states (12 atoms, 100 k-points, 968-point k-mesh for the density of states, spin-polarised): 51 s on 16 vCPUs (AMD EPYC)."]}}